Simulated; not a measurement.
{"formula": "CaMgIn6", "space_group": "P4/mmm", "property": "plasma frequency and Fermi velocity", "method": {"name": "r²SCAN", "program": "The DFT code and BoltzTraP2 26.3.1", "known_error": "In our tests on 28 metals, its plasma frequencies missed the measured ones by 13% in the median and were mostly too high, most of all in the magnets Fe and FeSn, at 1.7 and 2.6 times the measured."}, "notes": ["BoltzTraP2 interpolated the bands from 3165 irreducible k-points. The sums over the Fermi surface are at 300 K, without spin–orbit coupling. The plasma frequency is Drude's, unscreened. All electrons are taken to have one mean free path λ, which isn't calculated. Correlations that make electrons heavier are left out."], "values": {"plasma_frequency_eV": 7.32, "rms_fermi_velocity_1e5_m_per_s": 10.7, "resistivity_times_mean_free_path_1e-16_ohm_m2": 10.4, "lowest_plasma_frequency_eV": 7.22, "highest_plasma_frequency_eV": 7.37, "resistivity_times_mean_free_path_along_best_axis_1e-16_ohm_m2": 10.4, "resistivity_times_mean_free_path_along_worst_axis_1e-16_ohm_m2": 10.4}, "structure": {"cell": {"a": 6.645, "c": 4.544}, "sites": [["Ca", "1a", 0, 0, 0], ["Mg", "1c", 0.5, 0.5, 0], ["In", "2f", 0, 0.5, 0], ["In", "4k", 0.2578, 0.2578, 0.5]], "relaxed_in": "r²SCAN", "starting_structure": "a calculated one from the Alexandria database"}, "ground_state": {"method": "r²SCAN", "program": "dft", "energy_above_hull_meV_per_atom": 33, "magnetic_order": "none"}, "notes_on_the_results": {"notes": ["The plasma frequency is 7.37 eV in the ab plane and 7.22 along c, with a root mean square of 7.32. On their own k-mesh, these sums have 0.45 states per eV and atom at the Fermi level.", "The remaining notes are on the crystal's structure and ground state.", "The crystal's relaxation began in space group Cmmm with 8 atoms in the primitive cell, and ended within 0.03 Å of the higher symmetry of space group P4/mmm."]}, "run_times": {"this_property": ["r²SCAN single point with band energies (8 atoms, 216 k-points, bands at 72 k-points): 22 s on 4 vCPUs (AMD EPYC).", "r²SCAN single point with band energies, 9 runs (8 atoms, 216 k-points): from 8 s (bands at 173 k-points) to 27 s (bands at 1,582 k-points) on 16 vCPUs (AMD EPYC), summing to 2.5 min.", "BoltzTraP2, band interpolation and Boltzmann transport, 4 runs (8 atoms): from 11 s (6 bands, 72 irreducible k-points) to 20 s (7 bands, 1,171 irreducible k-points) on 4 vCPUs (AMD EPYC), summing to 62 s.", "BoltzTraP2, band interpolation and Boltzmann transport (8 atoms, 7 bands, 3,165 irreducible k-points): 39 s on 32 vCPUs (AMD EPYC).", "Together these used 66 vCPU-minutes."]}}